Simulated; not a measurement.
{"formula": "Sc2Zn3Ga4", "space_group": "Cmce", "property": "Bader charges", "method": {"name": "r²SCAN, with Bader's analysis of the density", "program": "our DFT code", "known_error": "In our tests on over 100 crystals, our DFT code's and VASP's mean charges of an element differed by 0.01 e in the median, and by about 0.3 e at most, in perchlorates, where our DFT code's match a calculation with all the electrons."}, "notes": ["Sites are numbered by element in the order of the structure's list, and are given only where an element's atoms differ by 0.05 e or more.", "A Bader charge is not an oxidation state: in a salt it's usually smaller, and in an alloy it also counts how the atoms share the space.", "Our own script averages the atoms' charges, and gives any maximum of the density on a bond between two like atoms of a non-metal or metalloid to those atoms.", "Electrons between the atoms, as in an electride, count as an atom's unless the density has a maximum there."], "structure": {"cell": {"a": 5.525, "b": 14.787, "c": 7.368}, "sites": [["Sc", "8f", 0, 0.1017, 0.3968], ["Zn", "4a", 0, 0, 0], ["Zn", "8e", 0.25, 0.263, 0.25], ["Ga", "8e", 0.25, 0.4362, 0.25], ["Ga", "8f", 0, 0.1709, 0.0191]], "relaxed_in": "r²SCAN", "starting_structure": "a calculated one from the Alexandria database"}, "values": {"mean_charges_e": {"Sc": 1.46, "Zn": -0.27, "Ga": -0.53}, "charges_of_unlike_sites_e": {"Ga1": -0.62, "Ga2": -0.44}, "mean_basin_volumes_Å3": {"Sc": 12.6, "Zn": 16.1, "Ga": 19.3}}, "ground_state": {"method": "r²SCAN", "program": "our DFT code", "energy_above_hull_meV_per_atom": 72, "magnetic_order": "none"}, "run_times": {"this_property": ["Our DFT code, r²SCAN single point with Bader charges (18 atoms, 320 k-points): 38 s on 16 vCPUs (Intel Xeon)."]}}